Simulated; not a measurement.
{"formula": "GaSnSe3", "space_group": "Cmc2_1", "property": "lattice thermal conductivity", "of": {"temperature_K": 300}, "method": {"name": "harmonic phonons by finite displacements in r²SCAN+rVV10", "program": "Our DFT code for the forces and phonopy 4.13 for the interpolation, with our own scripts for the force constants and sums", "known_error": "In our tests of r²SCAN, 11 of 136 crystals with a measured structure had an imaginary mode, and in 7 crystals whose lowest mode was at 20i to 73i cm⁻¹, VASP's lay within 9 cm⁻¹ of it."}, "notes": ["The electrons are smeared by 0.15 eV, which weakens any anomaly that comes from the Fermi surface.", "In a metal an imaginary mode can depend on the functional: in our test on a compound without moments, one of about 70i cm⁻¹ in r²SCAN was a real 75 in PBEsol.", "The k-points can move a metal's low modes far: in our tests a denser mesh raised one by half in one metal, and made a large imaginary one real in another.", "Wavevectors q are in the reciprocal axes of the conventional cell. After ≡ comes the shortest equivalent one.", "The values leave out spin–orbit coupling."], "structure": {"cell": {"a": 3.882, "b": 20.573, "c": 6.619}, "sites": [["Ga", "4a", 0, 0.1198, 0], ["Sn", "4a", 0, 0.3365, 0.0608], ["Se", "4a", 0, 0.0956, 0.352], ["Se", "4a", 0, 0.2239, 0.8227], ["Se", "4a", 0, 0.4362, 0.3524]], "relaxed_in": "r²SCAN+rVV10", "starting_structure": "a calculated one from the Alexandria database"}, "values": {"conductivity_W_per_m_K": null}, "ground_state": {"method": "r²SCAN+rVV10", "program": "our DFT code", "energy_above_hull_meV_per_atom": 66, "magnetic_order": "none"}, "notes_on_the_results": {"notes": ["No conductivity was calculated, since the Boltzmann equation needs every phonon to be real.", "There are imaginary modes at 2 of the 6 wavevectors that were calculated. The lowest calculated mode is 18i cm⁻¹ at the zone-boundary point q = (1, 0, 0) ≡ (0, 1, 0). It has 60% of its kinetic energy on Se, 30% on Sn and 10% on Ga, and moves the atoms mostly along a. Se moves furthest. So the crystal, as calculated, would probably distort at 0 K, unless zero-point motion prevents it. Heat can make such a structure stable, which harmonic phonons can't show."]}, "run_times": {"this_property": ["Our DFT code, r²SCAN+rVV10 single point, 112 runs: from 15 s (10 atoms, 288 k-points) to 3.0 min (20 atoms, 384 k-points) on 16 vCPUs, summing to 2.4 h.", "phonopy, phonon spectrum and thermal properties from given force constants (10 atoms): 1 s on 4 vCPUs (Intel Xeon).", "phonopy, phonon density of states from given force constants (10 atoms): 1 s on 4 vCPUs (Intel Xeon).", "Together these used 39 vCPU-hours."]}}